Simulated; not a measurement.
{"material": "amorphous SiO₂/largely crystalline HfO₂ with an oxide layer of 50% Sm and 50% Te", "family": "dipole layers between amorphous silica and largely crystalline hafnia", "design": {"dopant": "Sm", "codopant": "Te", "share": 50}, "added_cations_1e14_per_cm2": {"Sm": 3.63, "Te": 3.63}, "method": "Learned potentials made this structure. NEP89 quenched the two films, and PET-MAD relaxed them, and then, with every mass set to 25 u, melted the middle of the stack at 5000 K, held it at 3200 K for 4.5 ps, cooled it to 1400 K in 9 ps and then to 100 K, and relaxed it. r²SCAN in our DFT code at 500 eV (PAW, Γ point, dipole correction) then relaxed it for up to 12 steps, towards 0.12 eV/Å. Atoms tagged 0 stayed where the potentials put them, and those tagged 2 moved as one body. The undoped stacks' and crystalline oxides' values were calculated beforehand in our DFT code, with the same PAW files. A threshold shift is the vacuum step of a blank, which is the same stack with a layer of HfO₂, less this stack's. The learned potential is poor for open 4f shells, so it melted Y in place of Sm, and only the DFT relaxation tells the two apart. There Sm is trivalent, with its 4f electrons held in the core, so their levels are left out of the gap.", "check_against_measurements": "This method missed its check: for six elements, differences between mean shifts were 0.32 V off, where 0.25 was allowed and predicting no change gives 0.44. That supports a large change's direction, and not its size. The other quantities are unchecked. No measured shift was compared for Sm. No measured shift was compared for Te.", "limits": "There is no silicon channel, gate metal or fixed charge, and the layer was put at the interface by hand. The potentials have no explicit long-range electrostatics. PET-MAD's energies favour large dipoles more than r²SCAN's do, so it probably exaggerates differences between layers. The slab's free faces can set its gap. The melt's height is fixed by an assumed volume for each oxide, which the added thickness mostly repeats.", "note": "This is one small glass. Its step scatters from glass to glass by 0.6 to 1.2 V, depending on the layer, so only the mean of many is a prediction. A state's shares are as our DFT code divides it among the atoms, and another division would give other shares.", "caution": "Some of these results are doubtful; see the notes after them.", "zero_of_the_shifts": "The blank only adds HfO₂ to HfO₂, which should shift nothing, yet its vacuum step lies 0.26 ± 0.05 V from that of the stack with no layer, for an unknown cause. So the zero of these shifts is unsure by about that much, and those from the blank were mostly more negative than the measured ones.", "threshold_shift_of_all_cells_V": {"mean": -0.492, "standard_error": 0.078, "cells": 128, "mean_from_the_stack_with_no_layer": -0.228}, "r2SCAN": {"vacuum_step_hafnia_less_silica_eV": 0.058, "slab_gap_eV": 2.534, "highest_filled_state_shares": {"O": 0.94, "Si": 0.0, "Hf": 0.04, "Te": 0.01, "Sm": 0.0}, "lowest_empty_state_shares": {"O": 0.46, "Si": 0.05, "Hf": 0.0, "Te": 0.49, "Sm": 0.0}, "threshold_shift_V": -0.512, "largest_force_left_eV_per_angstrom": 0.103, "dopants": {"Sm": {"effective_coordination_number": 5.31, "oxygen_bond_angstrom": 2.302, "share_of_its_oxygens_on_Si": 0.45, "share_of_its_oxygens_on_Hf": 0.65}, "Te": {"effective_coordination_number": 3.19, "oxygen_bond_angstrom": 1.922, "share_of_its_oxygens_on_Si": 0.33, "share_of_its_oxygens_on_Hf": 0.67}}, "Si_O_Si_bridges": 40, "oxygens_on_one_Si": 16, "O_O_bonds": 0}, "structure_from_the_learned_potentials": {"cell_angstrom": [10.5, 10.5, 30.0], "elements": "O O Si Si Si O O O Si O O Si O O Si O Si O Si Si O O O O O Si O Si O O O O Si O Si Si O O Si O O O O Si O O O O O O Si O O Si O O O O O O Si O Si O Si Si O O O Si Si O O O O O O O Hf O O Hf O Hf O Hf Hf O Hf O Hf Hf O O Hf O O O Hf O O O O O O Hf O O Hf O O Hf O O Hf O Hf O Hf O Hf Hf Hf O Hf O Hf O O O Hf O O O O O O O O O Hf O O Hf Te O O Sm O Te O Te O Sm Sm O O Sm O O O O O O Te O", "tags": "1110001110011001101110100001111000000010001001111010111100111110101110002211112111212211122112112221222112211121111121111221221112121211221111121111111111111111111111", "positions_angstrom": [[3.952, 8.366, 9.702], [10.491, 1.049, 9.746], [1.993, 7.138, 13.352], [5.177, 0.056, 6.955], [10.236, 8.836, 7.341], [8.065, 0.122, 8.654], [4.572, 2.548, 12.067], [1.836, 9.622, 10.127], [6.29, 8.831, 12.439], [1.141, 4.42, 7.734], [4.697, 5.555, 5.774], [3.977, 1.78, 10.761], [9.653, 3.513, 13.366], [2.021, 5.082, 5.37], [1.091, 3.98, 6.168], [9.446, 6.808, 19.407], [9.684, 7.132, 14.196], [6.965, 6.523, 6.918], [9.348, 10.363, 9.626], [4.722, 4.178, 9.401], [1.648, 6.764, 9.553], [5.476, 10.496, 8.518], [5.55, 4.668, 10.75], [4.266, 1.364, 6.556], [8.49, 2.088, 6.925], [3.159, 6.142, 5.9], [2.283, 10.496, 5.584], [5.022, 9.623, 9.858], [0.872, 1.283, 15.708], [2.349, 1.74, 10.619], [3.17, 7.424, 14.43], [9.384, 10.019, 6.545], [2.674, 8.983, 6.098], [4.204, 9.258, 6.676], [2.622, 1.268, 6.568], [8.585, 3.684, 6.581], [8.774, 4.814, 7.762], [2.877, 6.382, 7.487], [1.578, 0.668, 9.628], [6.706, 0.15, 6.349], [2.934, 7.616, 5.216], [1.292, 8.655, 6.93], [8.25, 1.64, 12.077], [8.154, 0.487, 7.076], [1.854, 2.555, 5.99], [8.913, 9.855, 11.073], [3.166, 4.654, 9.45], [9.309, 6.465, 12.791], [4.639, 2.564, 9.497], [9.471, 7.399, 7.148], [2.07, 1.543, 14.696], [7.084, 4.106, 5.991], [6.97, 3.819, 12.748], [8.692, 0.118, 12.486], [6.206, 9.05, 10.812], [5.349, 0.445, 15.459], [10.009, 3.853, 5.735], [5.543, 4.683, 8.138], [2.387, 7.635, 11.85], [8.113, 6.833, 9.294], [8.429, 3.218, 12.223], [4.615, 4.87, 13.262], [2.415, 8.083, 10.265], [2.164, 1.002, 8.128], [5.388, 3.953, 12.255], [2.068, 5.464, 8.551], [3.25, 2.345, 15.42], [4.385, 0.247, 10.831], [9.924, 6.0, 15.359], [8.352, 6.4, 7.78], [6.032, 5.204, 6.664], [10.206, 9.215, 8.921], [9.35, 3.356, 23.139], [1.845, 10.216, 22.52], [9.982, 1.842, 21.277], [4.894, 7.56, 18.757], [1.961, 10.045, 19.459], [6.104, 5.464, 16.003], [3.287, 8.617, 22.969], [4.996, 8.926, 13.38], [7.676, 4.421, 21.295], [2.953, 8.544, 18.822], [9.929, 8.7, 24.784], [5.888, 3.761, 21.916], [1.875, 1.622, 24.445], [3.056, 1.58, 22.782], [8.878, 1.508, 17.821], [4.953, 5.739, 21.898], [8.514, 4.845, 19.544], [4.104, 3.398, 22.935], [8.662, 1.437, 22.935], [0.568, 0.147, 20.716], [2.139, 1.715, 21.046], [6.786, 4.773, 23.68], [5.897, 10.414, 21.905], [7.242, 2.621, 16.309], [9.741, 7.05, 22.898], [7.188, 7.763, 24.71], [5.912, 6.637, 23.759], [7.076, 0.508, 17.978], [9.856, 10.192, 22.644], [1.48, 3.572, 22.646], [1.956, 8.668, 24.599], [6.724, 1.894, 22.189], [7.88, 8.187, 17.685], [0.602, 6.943, 24.359], [1.699, 6.832, 22.66], [3.517, 8.14, 20.926], [8.649, 8.734, 19.535], [2.199, 5.171, 20.972], [1.868, 5.047, 24.668], [5.945, 1.962, 18.993], [1.703, 2.57, 13.419], [4.815, 2.443, 17.432], [0.084, 9.885, 15.268], [2.422, 3.412, 18.994], [8.695, 5.26, 22.9], [1.613, 7.068, 18.888], [1.095, 3.432, 20.605], [8.192, 5.388, 17.448], [0.73, 6.68, 20.696], [2.999, 5.193, 22.96], [0.487, 3.405, 24.34], [6.849, 6.166, 19.479], [8.358, 8.56, 23.305], [9.871, 1.44, 24.627], [6.391, 6.787, 17.527], [10.049, 5.013, 21.128], [10.416, 8.624, 20.725], [7.355, 10.353, 23.303], [5.572, 7.283, 20.704], [9.892, 5.231, 24.68], [5.338, 3.469, 20.109], [5.372, 8.408, 22.522], [7.375, 6.944, 22.263], [7.038, 9.008, 20.695], [3.917, 6.783, 24.02], [4.283, 0.041, 23.207], [2.491, 0.008, 14.297], [0.511, 8.662, 16.73], [3.949, 9.353, 15.173], [9.426, 0.009, 19.26], [8.885, 8.388, 14.864], [0.663, 10.29, 24.233], [1.184, 3.326, 17.59], [9.955, 0.089, 13.419], [5.154, 0.636, 20.258], [7.913, 6.058, 11.189], [7.877, 2.918, 18.994], [0.836, 3.974, 12.53], [0.294, 1.991, 18.624], [8.201, 4.273, 15.852], [3.326, 9.189, 16.977], [5.311, 6.61, 14.272], [10.391, 6.788, 17.369], [7.35, 9.901, 13.102], [1.628, 5.485, 13.408], [7.25, 9.692, 16.072], [6.685, 7.255, 12.617], [0.672, 7.914, 13.924], [5.655, 8.11, 15.966], [9.082, 0.273, 16.222], [8.861, 4.081, 10.97], [9.595, 3.212, 16.647], [5.204, 2.381, 15.617], [0.125, 4.591, 18.711]]}, "structure_after_r2SCAN": {"cell_angstrom": [10.5, 10.5, 30.0], "elements": "O O Si Si Si O O O Si O O Si O O Si O Si O Si Si O O O O O Si O Si O O O O Si O Si Si O O Si O O O O Si O O O O O O Si O O Si O O O O O O Si O Si O Si Si O O O Si Si O O O O O O O Hf O O Hf O Hf O Hf Hf O Hf O Hf Hf O O Hf O O O Hf O O O O O O Hf O O Hf O O Hf O O Hf O Hf O Hf O Hf Hf Hf O Hf O Hf O O O Hf O O O O O O O O O Hf O O Hf Te O O Sm O Te O Te O Sm Sm O O Sm O O O O O O Te O", "tags": "1110001110011001101110100001111000000010001001111010111100111110101110002211112111212211122112112221222112211121111121111221221112121211221111121111111111111111111111", "positions_angstrom": [[3.918, 8.393, 9.686], [10.47, 1.067, 9.707], [1.774, 7.408, 13.346], [5.177, 0.056, 6.955], [10.236, 8.836, 7.341], [8.065, 0.122, 8.654], [4.449, 2.624, 12.07], [1.815, 9.654, 10.101], [6.108, 9.02, 12.509], [1.141, 4.42, 7.734], [4.697, 5.555, 5.774], [3.936, 1.815, 10.763], [9.379, 3.73, 13.375], [2.021, 5.082, 5.37], [1.091, 3.98, 6.168], [9.101, 7.265, 19.43], [9.513, 7.415, 14.148], [6.965, 6.523, 6.918], [9.344, 10.372, 9.623], [4.704, 4.18, 9.392], [1.643, 6.768, 9.545], [5.476, 10.496, 8.518], [5.456, 4.736, 10.746], [4.266, 1.364, 6.556], [8.49, 2.088, 6.925], [3.159, 6.142, 5.9], [2.283, 10.496, 5.584], [4.992, 9.644, 9.862], [0.642, 1.799, 15.569], [2.322, 1.759, 10.596], [2.869, 7.801, 14.467], [9.384, 10.019, 6.545], [2.674, 8.983, 6.098], [4.204, 9.258, 6.676], [2.622, 1.268, 6.568], [8.585, 3.684, 6.581], [8.774, 4.814, 7.762], [2.877, 6.382, 7.487], [1.558, 0.696, 9.621], [6.706, 0.15, 6.349], [2.934, 7.616, 5.216], [1.292, 8.655, 6.93], [8.058, 1.811, 11.959], [8.154, 0.487, 7.076], [1.854, 2.555, 5.99], [8.838, 9.961, 11.078], [3.147, 4.636, 9.423], [9.175, 6.642, 12.761], [4.642, 2.571, 9.5], [9.471, 7.399, 7.148], [1.829, 1.996, 14.529], [7.084, 4.106, 5.991], [6.741, 3.911, 12.829], [8.519, 0.318, 12.422], [6.142, 9.028, 10.844], [5.084, 0.874, 15.286], [10.009, 3.853, 5.735], [5.543, 4.683, 8.138], [2.304, 7.73, 11.836], [8.09, 6.92, 9.25], [8.19, 3.383, 12.227], [4.371, 5.03, 13.158], [2.378, 8.116, 10.248], [2.164, 1.002, 8.128], [5.197, 4.061, 12.259], [2.068, 5.464, 8.551], [3.02, 2.846, 15.166], [4.39, 0.292, 10.824], [9.75, 6.266, 15.296], [8.352, 6.4, 7.78], [6.032, 5.204, 6.664], [10.206, 9.215, 8.921], [9.016, 3.837, 23.085], [1.51, 10.698, 22.466], [9.667, 2.323, 21.218], [4.574, 8.037, 18.716], [1.614, 10.536, 19.385], [5.6, 5.806, 16.188], [2.952, 9.098, 22.914], [4.751, 9.234, 13.318], [7.343, 4.899, 21.239], [2.623, 9.052, 18.761], [9.594, 9.181, 24.729], [5.551, 4.237, 21.841], [1.54, 2.103, 24.391], [2.721, 2.061, 22.728], [8.6, 1.942, 17.815], [4.62, 6.22, 21.838], [8.183, 5.31, 19.502], [3.769, 3.88, 22.88], [8.327, 1.918, 22.88], [0.249, 0.621, 20.68], [1.821, 2.198, 20.987], [6.451, 5.254, 23.625], [5.561, 10.898, 21.867], [6.974, 3.014, 16.292], [9.406, 7.531, 22.843], [6.853, 8.244, 24.656], [5.578, 7.118, 23.704], [6.804, 0.95, 17.926], [9.521, 10.673, 22.589], [1.145, 4.053, 22.591], [1.621, 9.149, 24.544], [6.39, 2.378, 22.123], [7.651, 8.604, 17.647], [0.267, 7.424, 24.304], [1.364, 7.313, 22.606], [3.182, 8.653, 20.862], [8.321, 9.194, 19.531], [1.865, 5.651, 20.916], [1.533, 5.528, 24.614], [5.632, 2.41, 18.913], [1.417, 2.931, 13.193], [4.451, 2.729, 17.328], [-0.047, 10.368, 15.238], [2.118, 3.944, 18.939], [8.36, 5.741, 22.845], [1.269, 7.592, 18.861], [0.766, 3.901, 20.56], [7.87, 5.828, 17.379], [0.402, 7.146, 20.649], [2.664, 5.674, 22.905], [0.152, 3.886, 24.285], [6.539, 6.656, 19.454], [8.023, 9.041, 23.251], [9.536, 1.921, 24.572], [6.045, 7.238, 17.52], [9.728, 5.452, 21.062], [10.08, 9.103, 20.696], [7.02, 10.834, 23.248], [5.237, 7.772, 20.659], [9.557, 5.712, 24.626], [5.049, 3.936, 20.012], [5.037, 8.889, 22.467], [7.04, 7.432, 22.206], [6.717, 9.504, 20.663], [3.582, 7.264, 23.966], [3.948, 0.522, 23.152], [2.224, 0.421, 14.235], [0.549, 9.105, 16.565], [3.7, 9.759, 15.139], [9.132, 0.459, 19.224], [8.737, 8.648, 14.887], [0.328, 10.771, 24.178], [0.898, 3.856, 17.549], [9.75, 0.375, 13.386], [4.855, 1.105, 20.19], [7.613, 6.292, 11.21], [7.579, 3.37, 18.936], [0.482, 4.41, 12.513], [0.004, 2.524, 18.586], [7.933, 4.659, 15.834], [3.18, 9.76, 16.959], [4.935, 6.81, 14.337], [9.994, 7.353, 17.29], [7.177, 10.132, 13.076], [1.438, 5.76, 13.493], [7.038, 10.112, 15.944], [6.532, 7.487, 12.85], [0.44, 8.223, 13.757], [5.379, 8.508, 15.933], [8.952, 0.661, 16.262], [8.584, 4.268, 10.978], [9.322, 3.633, 16.569], [4.924, 2.79, 15.542], [-0.192, 5.116, 18.6]]}, "notes_on_the_results": {"known_limit": "Where our DFT code holds a lanthanide's 4f shell in the core, it uses pslibrary's PAW files with an added f projector. That projector was set by agreement with VASP, so a repeat in VASP isn't wholly independent. "}, "run_times": ["melt and quench of 2 cells with the learned potential PET-MAD, 64 runs (166 atoms): 2,149 to 7,914 s each on 4 vCPUs (AMD EPYC, Intel Xeon).", "r²SCAN relaxation in our DFT code, 128 runs (166 atoms): 129 to 959 s each on 16 vCPUs (AMD EPYC, Intel Xeon).", "HSE06 single point in our DFT code, 4 runs (166 atoms): 522 to 1,186 s each on 16 vCPUs (AMD EPYC, Intel Xeon)."]}